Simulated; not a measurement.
{"formula": "LaY2Pd", "space_group": "Pnma", "property": "relaxed structure and formation energy", "method": {"name": "r²SCAN", "program": "dft", "known_error": "On alloys and other crystals with few anions or none in our tests, it missed measured formation enthalpies by 0.05 eV per atom and volumes by 1.5% on average. Its competing phases and elements may have used any of our builds. Put on one zero, their energies agreed within 0.13 meV per atom in nine of ten, but about one magnetic run in fifty ended in another state."}, "notes": ["A learned potential took the relaxation's first steps, and DFT finished it. No distortion of lower symmetry was looked for, except any that an order of spins or orbitals brings, so the crystal may be unstable against one.", "The hull is built from a list of measured and predicted phases of these elements, in the same method. Most of those were relaxed by a learned potential and then loosely by DFT, which in a few left the potential's cell as it was.", "In our tests the cohesive energies of 22 transition metals missed by 0.4 eV per atom on average, and a compound carries its elements' errors in proportion.", "The states at the Fermi level are averaged over about 0.1 eV.", "The formation energy is relative to double hcp La, hcp Y (ferromagnetic in r²SCAN, unlike the real metal; the moments lower that metal by about 40 meV per Y atom) and fcc Pd (ferromagnetic in r²SCAN, unlike the real metal; the moments lower that metal by about 10 meV per Pd atom).", "Our list of phases has no other structure of this formula, so none was compared."], "caution": "Some of these results are doubtful; see the notes after them.", "structure": {"cell": {"a": 7.18, "b": 10.163, "c": 6.563}, "sites": [["La", "4c", 0.0341, 0.25, 0.137], ["Y", "8d", 0.1718, 0.0642, 0.6749], ["Pd", "4c", 0.3839, 0.25, 0.9275]], "relaxed_in": "r²SCAN", "before_relaxation": {"source": "a calculated one from the Alexandria database", "space_group": "Pnma", "cell": {"a": 7.191, "b": 9.891, "c": 6.616}, "sites": [["La", "4c", 0.0213, 0.25, 0.1391], ["Y", "8d", 0.176, 0.0617, 0.6714], ["Pd", "4c", 0.3828, 0.25, 0.9281]]}}, "values": {"formation_energy_eV_per_atom": -0.459, "energy_above_hull_meV_per_atom": 12, "cohesive_energy_eV_per_atom": 4.53, "band_gap_eV": 0.0, "states_at_fermi_level_per_eV_per_atom": 0.72, "unenhanced_sommerfeld_coefficient_mJ_per_K2_per_mol_of_atoms": 1.7, "density_g_per_cm3": 5.87, "volume_Å3_per_atom": 29.93, "magnetic_order": "ferromagnetic", "kind_of_order_is_decided_in_this_method": false, "net_moment_μB_per_formula_unit": 0.9, "dimensions_of_bonding": 3, "is_polar": false, "nearest_neighbours_Å": {"La–Pd": 2.86, "Y–Pd": 2.88}, "neighbours": {"La": "2 Pd at 2.86 and 3.05 Å (139° apart), 8 Y at 3.71 to 3.84 Å and 2 La at 3.88 Å [1 more Pd at 3.86 Å]", "Y": "3 Pd (1 at 2.88, 1 at 2.94 and 1 at 3.60 Å, the nearest two 95° apart), 6 Y at 3.61 to 3.78 Å and 4 La at 3.71 to 3.84 Å", "Pd": "2 La at 2.86 and 3.05 Å and 6 Y (2 at 2.88, 2 at 2.94 and 2 at 3.60 Å)"}, "lowest_mixture_of_other_formulas": [{"formula": "Y3Pd", "space_group": "Pnma", "share_of_atoms": 0.5, "formation_energy_eV_per_atom": -0.481, "structure_is_from": "the Materials Project"}, {"formula": "YPd", "space_group": "Cmcm", "share_of_atoms": 0.25, "formation_energy_eV_per_atom": -0.921, "structure_is_from": "the Materials Project"}, {"formula": "La", "share_of_atoms": 0.25}], "energy_above_that_mixture_meV_per_atom": 12}, "notes_on_the_results": {"notes": ["A rougher run with slight opposed spins ended close enough in energy to parallel spins that those may not be the lowest, so the kind of order isn't decided.", "The relaxed crystal is itself among the listed phases, one from Alexandria.", "DFT often gives a metal weak moments that the real one lacks, so this one's may not be real."]}, "run_times": {"relaxation_and_ground_state": ["The learned potential PET-MAD, first guess at the structure, which DFT may not use (16 atoms): 13 s on 4 vCPUs (Intel Xeon).", "r²SCAN single point, 2 runs (16 atoms): 17 s (96 k-points, light settings) and 57 s (24 k-points, spin-polarised) on 4 vCPUs (AMD EPYC).", "r²SCAN single point, 10 runs (16 atoms): from 19 s (200 k-points) to 83 s (96 k-points, spin-polarised, light settings) on 16 vCPUs (AMD EPYC), summing to 7.5 min.", "r²SCAN relaxation, 2 runs (16 atoms, 90 k-points): 28 s (6 steps) and 66 s (spin-polarised, 7 steps) on 16 vCPUs (AMD EPYC).", "r²SCAN single point with band energies (16 atoms, 200 k-points, bands at 110 k-points, spin-polarised): 91 s on 16 vCPUs (AMD EPYC).", "Together these used 2.9 vCPU-hours."]}}